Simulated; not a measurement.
{"formula": "Na5Sm4Si4O16F", "space_group": "I-4", "property": "Bader charges", "method": {"name": "r²SCAN, with Bader's analysis of the density", "program": "our DFT code", "known_error": "In our tests on ten compounds of lanthanides with 4f in the core, our DFT code's charge on the lanthanide was 0.03 to 0.08 e higher than VASP's, and no other element's differed by more."}, "notes": ["A Bader charge is not an oxidation state: in a salt it's usually smaller, and in an alloy it also counts how the atoms share the space.", "Our own script averages the atoms' charges, and gives any maximum of the density on a bond between two like atoms of a non-metal or metalloid to those atoms.", "The remaining notes are on the crystal's structure and ground state.", "Sm is calculated as trivalent, with its 4f electrons held in the core, so their moment and levels are left out. Its PAW file is pslibrary's, regenerated with an added f projector that was set by agreement with VASP.", "Sm's empty 4f level may really lie below the conduction band, and narrow the gap.", "The gap in r²SCAN is usually too narrow, unless a real 4f level lies inside it."], "structure": {"cell": {"a": 11.768, "c": 5.455}, "sites": [["Na", "2a", 0, 0, 0], ["Na", "8g", 0.0889, 0.3944, 0.4866], ["Sm", "8g", 0.1164, 0.8167, 0.4773], ["Si", "8g", 0.1026, 0.2474, 0.9898], ["O", "8g", 0.035, 0.2116, 0.7413], ["O", "8g", 0.0477, 0.1849, 0.2273], ["O", "8g", 0.1075, 0.3851, 0.0239], ["O", "8g", 0.2026, 0.7671, 0.0591], ["F", "2b", 0, 0, 0.5]], "relaxed_in": "r²SCAN", "starting_structure": "a calculated one from the Materials Project"}, "values": {"mean_charges_e": {"Na": 0.89, "Sm": 2.26, "Si": 3.3, "O": -1.61, "F": -0.85}, "mean_basin_volumes_Å3": {"Na": 8.8, "Sm": 14.6, "Si": 2.8, "O": 15.8, "F": 12.2}}, "ground_state": {"method": "r²SCAN", "program": "our DFT code", "energy_above_hull_meV_per_atom": 0, "magnetic_order_without_4f_moments": "none"}, "run_times": {"this_property": ["Our DFT code, r²SCAN single point with Bader charges (30 atoms, 160 k-points): 25 s on 16 vCPUs (AMD EPYC)."]}}